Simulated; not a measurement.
{"material": "amorphous In₄₀Ga₃₃Zn₂₇ oxide", "nominal_atomic_percent": {"Ga": 13.95, "In": 16.91, "O": 57.72, "Zn": 11.42}, "how_its_cells_were_made": "The learned potential PET-MAD-S 1.6 cooled 6 melts of about 97 atoms (starting temperature 3100 to 3500 K) at 67 to 76 K/ps, with its pressure corrected to DFT's, to 45% of their starting temperature, and then to 300 K in a few ps. VASP, in r²SCAN+rVV10 without spin, then relaxed each glass's atoms and volume at 0 K. Springs kept the hot anions from pairing. So fast a quench leaves more disorder than a real glass has, and the composition may really crystallise or unmix.", "cell": "Number 1 of 5. One cell's values scatter about the glass's.", "atoms_in_the_cell": {"Ga": 14, "In": 16, "O": 56, "Zn": 11}, "structure": {"method": "A learned potential's quench, last relaxed in r²SCAN+rVV10 by our DFT code.", "cubic_cell_side_angstrom": 10.754, "positions_angstrom": {"Ga": [[1.66, 10.64, 6.7], [8.08, 1.22, 3.58], [2.44, 8.68, 4.16], [0.56, 6.6, 7.63], [1.05, 5.15, 10.41], [3.89, 5.59, 5.14], [4.76, 1.68, 9.12], [0.89, 3.84, 5.85], [6.5, 10.47, 5.98], [5.4, 5.7, 2.24], [3.78, 9.79, 9.1], [6.85, 8.06, 1.04], [4.34, 6.75, 10.15], [3.46, 7.7, 7.16]], "In": [[10.62, 3.27, 2.68], [9.26, 9.21, 6.71], [7.14, 10.17, 9.1], [9.39, 2.51, 10.31], [9.17, 1.78, 6.71], [9.02, 5.53, 1.25], [7.04, 4.27, 4.6], [6.61, 3.07, 1.38], [1.65, 8.07, 0.66], [3.17, 3.19, 2.31], [4.56, 0.53, 3.2], [6.69, 4.03, 9.06], [6.64, 6.97, 7.02], [3.49, 4.71, 8.12], [2.1, 0.61, 0.4], [4.05, 2.4, 5.88]], "O": [[7.83, 0.18, 7.26], [5.04, 5.24, 9.4], [7.62, 6.02, 5.42], [8.28, 7.21, 0.29], [10.61, 3.91, 0.62], [10.73, 5.52, 6.19], [6.98, 8.11, 2.86], [0.22, 2.58, 4.66], [8.74, 2.38, 2.19], [2.66, 6.35, 0.03], [0.44, 9.73, 0.22], [7.09, 4.9, 2.57], [6.45, 1.25, 2.52], [9.87, 5.33, 3.2], [3.73, 1.4, 1.42], [2.68, 4.32, 6.04], [8.67, 0.45, 10.23], [5.01, 4.01, 4.82], [5.37, 6.97, 0.91], [5.27, 0.81, 5.25], [2.31, 6.51, 8.01], [0.44, 1.47, 9.89], [6.09, 2.25, 10.21], [4.69, 6.18, 6.75], [1.71, 4.41, 2.93], [7.79, 8.4, 8.14], [8.77, 10.43, 2.46], [10.59, 0.07, 7.31], [0.24, 6.46, 0.84], [4.78, 4.13, 1.54], [2.27, 1.61, 6.77], [8.4, 2.88, 8.37], [2.71, 9.41, 7.57], [7.95, 4.09, 0.07], [5.28, 0.01, 8.43], [8.08, 2.52, 5.01], [0.89, 1.28, 2.15], [3.17, 1.94, 4.0], [7.8, 5.64, 8.21], [4.56, 8.03, 8.79], [3.08, 0.99, 9.34], [1.53, 10.13, 4.93], [1.48, 7.98, 2.78], [7.98, 10.56, 4.82], [10.51, 5.63, 9.06], [4.84, 3.01, 7.8], [6.41, 9.62, 0.22], [10.44, 8.13, 8.09], [2.11, 3.91, 9.44], [3.11, 9.46, 0.04], [2.81, 7.37, 5.41], [10.75, 3.09, 7.3], [4.02, 9.35, 3.46], [9.63, 8.2, 4.99], [5.97, 8.69, 5.9], [4.58, 6.44, 3.66]], "Zn": [[9.43, 4.54, 7.82], [1.53, 2.3, 8.5], [7.47, 0.18, 1.1], [10.36, 10.67, 1.63], [1.4, 1.11, 4.08], [10.44, 10.48, 9.34], [0.92, 6.16, 2.73], [8.94, 7.1, 9.22], [9.46, 6.3, 4.85], [8.46, 8.95, 3.71], [5.46, 8.17, 4.07]]}}, "density": {"method": "The volume that VASP's r²SCAN+rVV10 gave after the learned potential's quench.", "known_error": "It was 4% from the measured density (root mean square) in 45 oxide glasses and dense films.", "g_per_cm3": 5.91}, "thermal_conductivity": {"method": "Calculated by the harmonic theory of Allen and Feldman, in r²SCAN+rVV10 without spin, by our plane-wave PAW DFT code. That relaxed the cell's atoms again at its volume, to 0.003 eV/Å, and found its force constants by perturbation theory, at 500 eV and Γ. They were interpolated to 4×4×4 wavevectors, with the long-ranged forces of the Born charges. A mode's diffusivity sums its couplings to the others by the heat flux, and we gave that sum's delta function a Gaussian's standard deviation of 1 meV, which is four spacings of the lower half of the modes. The modes have Bose–Einstein statistics, and the structure is frozen at every temperature. Anharmonicity, the long free paths of sound waves, any electrons' heat and a film's interfaces are left out.", "known_error": "It usually reads low, and it failed its check on films. For about 55 bulk oxide glasses at room temperature, it gave a median 0.8 of the measured value, and 0.65 to 1.1 for eight in ten. About a quarter of those were measured as diffusivities, which we multiplied by our own heat capacities. For 19 oxide and nitride films the median was 0.8 too, but that range was 0.5 to 1.6, and it predicted the changes between one laboratory's films no better than assuming none. In–Zn and In–Ga–Zn oxides read 0.45 to 0.75, and no oxide of Hf or Zr could be checked. Other temperatures are nearly unchecked, and the cold values can be much lower still, as Si₃N₄'s was at 100 K.", "at_300_k_w_per_m_k": 0.747, "along_x_y_and_z_at_300_k_w_per_m_k": [0.665, 0.803, 0.773], "by_temperature_w_per_m_k": {"100 K": 0.439, "150 K": 0.565, "200 K": 0.65, "250 K": 0.707, "300 K": 0.747, "400 K": 0.795, "500 K": 0.821, "600 K": 0.837}}, "dielectric_response": {"method": "Perturbation theory in r²SCAN+rVV10 by our DFT code, on a shifted 2×2×2 mesh, with the ions' part from the harmonic modes at Γ. One soft mode can dominate that part in a cell.", "known_error": "These weren't themselves checked against measurements. In 356 oxide cells both constants were a median 2% above those of a method in VASP, whose static constant erred by about 25% against measured oxides. That one was 1.6 to 1.8 times too high for five of nine films with much La or Zr, and only 0.4 to 0.6 of the four highest measured constants, those of Nb₂O₅, SrTa₂O₆, LaLuO₃ and a bismuth borate.", "electronic_dielectric_constant": 4.07, "static_dielectric_constant": 12.2, "mean_born_charges_e": {"Ga": 2.93, "In": 3.18, "O": -2.05, "Zn": 2.08}}, "notes_on_the_results": {"remarks": ["One melt gave no relaxation. The relaxation stalled."]}, "run_times": ["r²SCAN+rVV10 relaxation, perturbation theory with a field and Allen–Feldman sums in our DFT code (97 atoms): 565 s on 16 vCPUs (AMD EPYC)."]}